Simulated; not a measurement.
{"formula": "CaLaMnMoO6", "space_group": "Pc", "property": "magnetic ground state among collinear orders", "method": {"name": "r²SCAN+U (U = 1.7 eV on Mn and 2.7 eV on Mo)", "program": "dft", "known_error": "On oxides and halides with a U in our tests, it told rightly whether a magnet has a net moment or is an antiferromagnet in 158 of 184, missed measured ordered moments by 0.3 μB on average, and gave an order to 10 of 11 that really have none. Its competing phases and elements may have used one too. Put on one zero, their energies agreed within 0.13 meV per atom in nine of ten, but about one magnetic run in fifty ended in another state."}, "notes": ["The moments are spins alone, and a site's is that within a sphere whose radius is about 0.4 of its atom's shortest bond. That holds only a third to three quarters of a 4d or 5d ion's spin.", "A label such as O4 counts that element's sites, in the structure's order.", "The gap in r²SCAN+U may be too narrow, but a U on Mo or W can also open a gap in a crystal that is really a metal."], "caution": "Some of these results are doubtful; see the notes after them.", "values": {"magnetic_order": "antiferromagnetic", "kind_of_order_is_decided_in_this_method": true, "net_moment_μB_per_formula_unit": 0.0, "site_moments_μB": {"Mn": [4.12, -4.12], "Mo": [0.53, -0.53], "O4": [0.05, -0.05]}, "list_of_orders": [{"order": "the ground state's order (spins opposed in half of the Mn–Mo pairs at 3.96 Å, 1/3 at 3.98 Å and all at 4.01 Å)", "energy_meV_per_magnetic_atom": -15.3}, {"order": "spins opposed in half of the Mn–Mo pairs at 3.96 Å, 2/3 at 3.98 Å and none at 4.01 Å", "energy_meV_per_magnetic_atom": -13.8}, {"order": "spins opposed in none of the Mn–Mo pairs at 3.96 Å, all at 3.98 Å and all at 4.01 Å", "energy_meV_per_magnetic_atom": -10.5}, {"order": "spins opposed in all of the Mn–Mo pairs at 3.96 Å, 1/3 at 3.98 Å and all at 4.01 Å", "energy_meV_per_magnetic_atom": -10.4}, {"order": "Mn opposed to Mo (spins opposed in all of the Mn–Mo pairs at 3.96 Å, all at 3.98 Å and all at 4.01 Å)", "energy_meV_per_magnetic_atom": -6.2}, {"order": "parallel spins", "energy_meV_per_magnetic_atom": 0}]}, "structure": {"cell": {"a": 5.546, "b": 5.689, "c": 9.665, "beta": 124.23}, "sites": [["Ca", "2a", 0, 0.1949, 0], ["La", "2a", 0.4699, 0.2994, 0.4898], ["Mn", "2a", 0.2326, 0.2482, 0.7446], ["Mo", "2a", 0.732, 0.2486, 0.244], ["O", "2a", 0.0725, 0.0547, 0.2931], ["O", "2a", 0.3871, 0.4419, 0.1941], ["O", "2a", 0.5003, 0.0273, 0.6963], ["O", "2a", 0.5922, 0.2834, 0.003], ["O", "2a", 0.8852, 0.2127, 0.4884], ["O", "2a", 0.9619, 0.4703, 0.7984]], "relaxed_in": "r²SCAN+U (U = 1.7 eV on Mn and 2.7 eV on Mo)", "starting_structure": "a calculated one from the Alexandria database"}, "ground_state": {"method": "r²SCAN+U", "program": "dft", "energy_above_hull_meV_per_atom": 13}, "notes_on_the_results": {"notes": ["By their coarse meshes of k-points, the list's energies can be several meV off.", "Spins are opposed in half of the Mn–Mo pairs at 3.96 Å and in half at 3.99 Å. The pairs that O bridges at over 140° are Mn–O–Mo at 3.96 Å (149 to 150°) and 3.99 Å (147 to 149°), half opposed.", "This is the lowest state found from 24 collinear starts. The list's distances and energies, per Mn or Mo atom, are from rougher runs with fewer k-points, on the structure relaxed from parallel spins. With the two compared states relaxed and with the full k-points, this state lies 16.5 meV per Mn or Mo atom below parallel spins. The list leaves out further states, from −10.4 up.", "The electrons with a U may settle in several states, and this is the lowest that a search found in this cell."]}}